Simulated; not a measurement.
{"formula": "Ca2ScWO6", "space_group": "P2_1/c", "property": "infrared spectrum", "method": {"name": "r²SCAN+U (U = 3 eV on W), from the harmonic vibrations at Γ and the Born charges, with those charges from Berry phases, and with the electronic permittivity in HSE06", "program": "dft", "known_error": "In our tests of r²SCAN on 200 measured infrared and Raman lines of 41 crystals, half of the frequencies were within 1.6% and nine in ten within 7%, soft ones worst, but no intensity was compared with a measurement; none of those tests was on a magnet."}, "notes": ["In our tests HSE06's electronic permittivity was 5% below the measured one in MnO, and 7 to 25% below PBEsol+U's in four oxides.", "By symmetry, the optical modes are 12Ag + 12Bg, seen in Raman spectra alone; and 17Au + 16Bu, seen in infrared spectra alone.", "Only a few kinds of bond are examined in naming a mode's motion, so it may also stretch others.", "The lines are at their harmonic, transverse frequencies. Stability away from Γ wasn't calculated. Intensities are areas, averaged over directions and for a mole of the formula as it's written. A relative one has the largest as 100, and is null where symmetry forbids the line. Brackets give the direction of the field that is absorbed. Only the main shares of the kinetic energy are given.", "The values leave out spin–orbit coupling.", "The remaining notes are on the crystal's structure and ground state.", "The gap in r²SCAN+U may be too narrow, but a U on Mo or W can also open a gap in a crystal that is really a metal.", "The magnetic orders were compared without spin–orbit coupling, which is strong on W, and can change which is lowest.", "r²SCAN+U can choose the wrong magnetic order, or give one to a crystal that really has none.", "A U can give moments to a compound with one d electron that really has none, as it does the metal SrVO₃, and VO₂, whose ions really pair."], "caution": "Some of these results are doubtful; see the notes after them.", "values": {"infrared_active_lines": 33, "strongest_line_cm-1": 236, "its_intensity_km_per_mol": 1267, "total_intensity_km_per_mol": 12162, "highest_polar_longitudinal_frequency_cm-1": 763, "lines": [{"frequency_cm-1": 102, "symmetry": "Au (∥ b)", "relative_intensity": 2, "raman_active": false, "kinetic_energy": "W 67%, O 19%"}, {"frequency_cm-1": 107, "symmetry": "Bu (⊥ b)", "relative_intensity": 4, "raman_active": false, "kinetic_energy": "W 65%, O 21%"}, {"frequency_cm-1": 140, "symmetry": "Au (∥ b)", "relative_intensity": 0, "raman_active": false, "kinetic_energy": "W 82%"}, {"frequency_cm-1": 142, "symmetry": "Ag", "relative_intensity": null, "raman_active": true, "kinetic_energy": "O 60%, Ca 40%"}, {"frequency_cm-1": 145, "symmetry": "Bu (⊥ b)", "relative_intensity": 27, "raman_active": false, "kinetic_energy": "Ca 53%, O 36%"}, {"frequency_cm-1": 148, "symmetry": "Au (∥ b)", "relative_intensity": 5, "raman_active": false, "kinetic_energy": "Ca 60%, O 22%, Sc 16%"}, {"frequency_cm-1": 157, "symmetry": "Bu (⊥ b)", "relative_intensity": 25, "raman_active": false, "kinetic_energy": "Ca 48%, Sc 29%"}, {"frequency_cm-1": 169, "symmetry": "Au (∥ b)", "relative_intensity": 0, "raman_active": false, "kinetic_energy": "Ca 80%"}, {"frequency_cm-1": 172, "symmetry": "Ag", "relative_intensity": null, "raman_active": true, "kinetic_energy": "Ca 73%, O 27%"}, {"frequency_cm-1": 174, "symmetry": "Ag", "relative_intensity": null, "raman_active": true, "kinetic_energy": "Ca 79%, O 21%"}, {"frequency_cm-1": 178, "symmetry": "Bg", "relative_intensity": null, "raman_active": true, "kinetic_energy": "O 63%, Ca 37%"}, {"frequency_cm-1": 182, "symmetry": "Bg", "relative_intensity": null, "raman_active": true, "kinetic_energy": "Ca 78%, O 22%"}, {"frequency_cm-1": 192, "symmetry": "Bu (⊥ b)", "relative_intensity": 7, "raman_active": false, "kinetic_energy": "Ca 54%, O 20%, W 16%"}, {"frequency_cm-1": 207, "symmetry": "Bg", "relative_intensity": null, "raman_active": true, "kinetic_energy": "O 65%, Ca 35%"}, {"frequency_cm-1": 211, "symmetry": "Au (∥ b)", "relative_intensity": 10, "raman_active": false, "kinetic_energy": "Ca 69%, W 17%"}, {"frequency_cm-1": 225, "symmetry": "Bg", "relative_intensity": null, "raman_active": true, "kinetic_energy": "O 55%, Ca 45%"}, {"frequency_cm-1": 225, "symmetry": "Au (∥ b)", "relative_intensity": 0, "raman_active": false, "kinetic_energy": "O 65%, Sc 23%"}, {"frequency_cm-1": 234, "symmetry": "Au (∥ b)", "relative_intensity": 42, "raman_active": false, "kinetic_energy": "O 47%, Sc 40%"}, {"frequency_cm-1": 236, "symmetry": "Bu (⊥ b)", "relative_intensity": 100, "raman_active": false, "kinetic_energy": "O 44%, W 22%, Sc 20%"}, {"frequency_cm-1": 239, "symmetry": "Bg", "relative_intensity": null, "raman_active": true, "kinetic_energy": "Ca 75%, O 25%"}, {"frequency_cm-1": 251, "symmetry": "Ag", "relative_intensity": null, "raman_active": true, "kinetic_energy": "Ca 66%, O 34%"}, {"frequency_cm-1": 262, "symmetry": "Bu (⊥ b)", "relative_intensity": 65, "raman_active": false, "kinetic_energy": "O 49%, W 28%, Sc 16%"}, {"frequency_cm-1": 269, "symmetry": "Ag", "relative_intensity": null, "raman_active": true, "kinetic_energy": "O 88%"}, {"frequency_cm-1": 271, "symmetry": "Au (∥ b)", "relative_intensity": 3, "raman_active": false, "kinetic_energy": "O 82%"}, {"frequency_cm-1": 282, "symmetry": "Bu (⊥ b)", "relative_intensity": 13, "raman_active": false, "kinetic_energy": "O 49%, Ca 30%"}, {"frequency_cm-1": 287, "symmetry": "Au (∥ b)", "relative_intensity": 39, "raman_active": false, "kinetic_energy": "Sc 51%, O 46%"}, {"frequency_cm-1": 287, "symmetry": "Ag", "relative_intensity": null, "raman_active": true, "kinetic_energy": "O 78%, Ca 22%"}, {"frequency_cm-1": 304, "symmetry": "Au (∥ b)", "relative_intensity": 94, "raman_active": false, "kinetic_energy": "O 71%"}, {"frequency_cm-1": 305, "symmetry": "Bu (⊥ b)", "relative_intensity": 31, "raman_active": false, "kinetic_energy": "O 43%, Sc 40%, Ca 16%"}, {"frequency_cm-1": 315, "symmetry": "Bu (⊥ b)", "relative_intensity": 22, "raman_active": false, "kinetic_energy": "O 58%, Sc 31%"}, {"frequency_cm-1": 316, "symmetry": "Bg", "relative_intensity": null, "raman_active": true, "kinetic_energy": "O 88%"}, {"frequency_cm-1": 328, "symmetry": "Au (∥ b)", "relative_intensity": 12, "raman_active": false, "kinetic_energy": "O 50%, Ca 27%, Sc 16%"}, {"frequency_cm-1": 340, "symmetry": "Ag", "relative_intensity": null, "raman_active": true, "kinetic_energy": "O 93%"}, {"frequency_cm-1": 345, "symmetry": "Bu (⊥ b)", "relative_intensity": 32, "raman_active": false, "kinetic_energy": "Sc 44%, O 37%, W 17%"}, {"frequency_cm-1": 345, "symmetry": "Bg", "relative_intensity": null, "raman_active": true, "kinetic_energy": "O 91%"}, {"frequency_cm-1": 352, "symmetry": "Au (∥ b)", "relative_intensity": 4, "raman_active": false, "kinetic_energy": "Sc 49%, O 35%"}, {"frequency_cm-1": 368, "symmetry": "Bu (⊥ b)", "relative_intensity": 77, "raman_active": false, "kinetic_energy": "O 52%, Sc 28%"}, {"frequency_cm-1": 380, "symmetry": "Bu (⊥ b)", "relative_intensity": 21, "raman_active": false, "kinetic_energy": "O 65%, Sc 28%"}, {"frequency_cm-1": 413, "symmetry": "Ag", "relative_intensity": null, "raman_active": true, "kinetic_energy": "O 99%"}, {"frequency_cm-1": 423, "symmetry": "Au (∥ b)", "relative_intensity": 5, "raman_active": false, "kinetic_energy": "O 61%, Sc 24%"}, {"frequency_cm-1": 424, "symmetry": "Bu (⊥ b)", "relative_intensity": 8, "raman_active": false, "kinetic_energy": "O 73%"}, {"frequency_cm-1": 425, "symmetry": "Ag", "relative_intensity": null, "raman_active": true, "kinetic_energy": "O 100%"}, {"frequency_cm-1": 426, "symmetry": "Bg", "relative_intensity": null, "raman_active": true, "kinetic_energy": "O 95%"}, {"frequency_cm-1": 452, "symmetry": "Bg", "relative_intensity": null, "raman_active": true, "kinetic_energy": "O 100%"}, {"frequency_cm-1": 471, "symmetry": "Au (∥ b)", "relative_intensity": 5, "raman_active": false, "kinetic_energy": "O 74%, Sc 21%"}, {"frequency_cm-1": 525, "symmetry": "Bu (⊥ b)", "relative_intensity": 24, "raman_active": false, "kinetic_energy": "O 97%", "motion": "stretches W–O"}, {"frequency_cm-1": 532, "symmetry": "Au (∥ b)", "relative_intensity": 24, "raman_active": false, "kinetic_energy": "O 94%", "motion": "stretches W–O"}, {"frequency_cm-1": 537, "symmetry": "Au (∥ b)", "relative_intensity": 54, "raman_active": false, "kinetic_energy": "O 94%", "motion": "stretches W–O"}, {"frequency_cm-1": 542, "symmetry": "Bu (⊥ b)", "relative_intensity": 94, "raman_active": false, "kinetic_energy": "O 98%", "motion": "stretches W–O"}, {"frequency_cm-1": 552, "symmetry": "Ag", "relative_intensity": null, "raman_active": true, "kinetic_energy": "O 100%", "motion": "stretches W–O"}, {"frequency_cm-1": 575, "symmetry": "Au (∥ b)", "relative_intensity": 19, "raman_active": false, "kinetic_energy": "O 93%", "motion": "stretches W–O"}, {"frequency_cm-1": 575, "symmetry": "Bu (⊥ b)", "relative_intensity": 88, "raman_active": false, "kinetic_energy": "O 95%", "motion": "stretches W–O"}, {"frequency_cm-1": 577, "symmetry": "Bg", "relative_intensity": null, "raman_active": true, "kinetic_energy": "O 99%", "motion": "stretches W–O"}, {"frequency_cm-1": 602, "symmetry": "Ag", "relative_intensity": null, "raman_active": true, "kinetic_energy": "O 100%", "motion": "stretches W–O"}, {"frequency_cm-1": 717, "symmetry": "Bg", "relative_intensity": null, "raman_active": true, "kinetic_energy": "O 98%", "motion": "stretches W–O"}, {"frequency_cm-1": 784, "symmetry": "Bg", "relative_intensity": null, "raman_active": true, "kinetic_energy": "O 100%", "motion": "stretches W–O"}, {"frequency_cm-1": 806, "symmetry": "Ag", "relative_intensity": null, "raman_active": true, "kinetic_energy": "O 100%", "motion": "stretches W–O"}]}, "structure": {"cell": {"a": 5.461, "b": 5.633, "c": 9.631, "beta": 125.2}, "sites": [["Ca", "4e", 0.2435, 0.0533, 0.752], ["Sc", "2a", 0, 0, 0], ["W", "2d", 0.5, 0, 0.5], ["O", "4e", 0.1674, 0.1874, 0.4554], ["O", "4e", 0.2552, 0.7044, 0.4486], ["O", "4e", 0.3504, 0.0324, 0.2556]], "relaxed_in": "r²SCAN+U (U = 3 eV on W)", "starting_structure": "a calculated one from the Alexandria database"}, "ground_state": {"method": "r²SCAN+U", "program": "dft", "energy_above_hull_meV_per_atom": 18, "magnetic_order": "ferromagnetic", "kind_of_order_is_decided_in_this_method": false}, "notes_on_the_results": {"notes": ["The second strongest line, at 304 cm⁻¹, is 94% as strong as the strongest, so a small error could make them change places.", "The Born charges, as means over directions and each element's atoms, are 2.43 for Ca, 4.65 for Sc, 6.26 for W and −2.63 for O. A line's dipole needn't follow from the mean Born charges, since their principal values run from −4.48 to −1.55 for O.", "The remaining notes are on the crystal's structure and ground state.", "The lowest calculated mixture of competing phases rests on the fitted energy of W, with which that metal's compounds are usually off by 0.1 eV for each of its atoms, and seldom by over 0.3. Alloys and other metal-rich compounds of W are left out in r²SCAN+U, and one of them might lower the mixture.", "The magnetic order is undecided, since the lowest states are too close to rank with confidence.", "The gap depends on the order: in r²SCAN+U and on the same k-points, another state, with opposed spins and no net moment, has a gap that is 0.32 eV wider."]}, "run_times": {"this_property": ["r²SCAN+U finite-difference Γ-point phonons with their ground state (20 atoms, 96 k-points, spin-polarised): 24 min on 16 vCPUs (AMD EPYC).", "r²SCAN+U single point with Berry-phase polarisation, 31 runs (20 atoms, 245 k-points, spin-polarised): 29 s to 3.9 min each on 16 vCPUs, summing to 52 min.", "HSE06 single point (20 atoms, 36 k-points, spin-polarised): 2.6 min on 16 vCPUs (AMD EPYC).", "HSE06 DFPT permittivity and Born charges with their ground state (20 atoms, 36 k-points, further k-points of its own for the field's response, spin-polarised): 17 min on 32 vCPUs (Intel Xeon).", "Together these used 30 vCPU-hours."]}}